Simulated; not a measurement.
{"series": "Capture at the levels of W_Hf–v_Hf in monoclinic HfO₂", "what_changes": "the charge", "about": "These values are gathered from the members' own records, and the series may have further members that aren't given here. A pair of members is compared in the methods that have both. The methods disagree on it if two put it in opposite orders, each by more than any stated margin, and it's otherwise too close to tell if one is within that margin. Signs are counted likewise. A percentage is null where the mean size is within the margin. Agreement between methods doesn't show that they're right.", "quantities": [{"quantity": "the level above the valence band, in eV", "methods_and_checks": ["DFT, in supercells of 120 to 224 sites, with the screened hybrid HSE06, r²SCAN with 1/ε∞ of exact exchange (DD-r²SCAN), the middle-range hybrid HISS and plain r²SCAN. Each has its own band edges and its own curves, along the line between the two charges' minima. A small v is a vacancy. HSE06's levels passed their lab check, missing 55 measured ones, mostly in Si, Ge and GaN, by 0.13 eV on average (10% of the gap), while HISS's and r²SCAN's failed it. HSE06's differences within a host missed by 0.14 eV, nearly their own mean size, its only three in oxides were about 0.4 eV too shallow, and no gate oxide or silicon nitride was checked."], "members": [{"member": "(+2/+1)", "note": "Its own record has further notes.", "HSE06": 0.91, "DD-r²SCAN": 1.42, "HISS": 1.5, "r²SCAN": 0.17}, {"member": "(0/-1)", "note": "0 is never the stable charge. -1 is never the stable charge. Its own record has further notes.", "HSE06": 1.52, "DD-r²SCAN": 1.69, "HISS": 1.92, "r²SCAN": 0.59}, {"member": "(-1/-2)", "note": "-1 is never the stable charge.", "HSE06": 1.49, "DD-r²SCAN": 2.02, "HISS": 2.12, "r²SCAN": 0.74}, {"member": "(-2/-3)", "HSE06": 3.96, "DD-r²SCAN": 4.29, "HISS": 4.36, "r²SCAN": 3.31}], "agreement": {"margin": 0.03, "all methods": {"on_each_member's_sign": {"agree": 4, "disagree": 0}, "on_each_pair's_order": {"agree": 5, "disagree": 0}}, "DD-r²SCAN against HSE06": {"on_each_member's_sign": {"agree": 4, "disagree": 0}, "on_each_pair's_order": {"agree": 5, "disagree": 0}, "mean_difference": 0.385, "mean_absolute_difference_as_percent_of_the_mean_size": 19.5, "mean_absolute_difference_in_changes_between_members_as_percent_of_their_mean_size": 13.7}, "HISS against HSE06": {"on_each_member's_sign": {"agree": 4, "disagree": 0}, "on_each_pair's_order": {"agree": 5, "disagree": 0}, "mean_difference": 0.505, "mean_absolute_difference_as_percent_of_the_mean_size": 25.6, "mean_absolute_difference_in_changes_between_members_as_percent_of_their_mean_size": 9.6}, "r²SCAN against HSE06": {"on_each_member's_sign": {"agree": 4, "disagree": 0}, "on_each_pair's_order": {"agree": 5, "disagree": 0}, "mean_difference": -0.767, "mean_absolute_difference_as_percent_of_the_mean_size": 39.0, "mean_absolute_difference_in_changes_between_members_as_percent_of_their_mean_size": 9.3}}}, {"quantity": "the mean of the two charges' relaxation energies, in eV", "methods_and_checks": ["DFT, in supercells of 120 to 224 sites, with the screened hybrid HSE06, r²SCAN with 1/ε∞ of exact exchange (DD-r²SCAN), the middle-range hybrid HISS and plain r²SCAN. Each has its own band edges and its own curves, along the line between the two charges' minima. A small v is a vacancy. These missed their lab check: 20 in HSE06, mostly in GaN, were too large by 0.17 eV on average (53% of their mean), as an offset and not a factor, though changes within a host were good to 28%."], "members": [{"member": "(+2/+1)", "note": "Its own record has further notes. HSE06's and r²SCAN's rest on an extended curve.", "HSE06": 1.54, "DD-r²SCAN": 1.58, "HISS": 1.66, "r²SCAN": 1.29}, {"member": "(0/-1)", "note": "0 is never the stable charge. -1 is never the stable charge. Its own record has further notes. HSE06's, DD-r²SCAN's and HISS's rest on an extended curve. In r²SCAN the relaxation energy of W_Hf–v_Hf(0) is from a calculated point that the curves leave out, where the carrier has partly spread.", "HSE06": 2.99, "DD-r²SCAN": 3.17, "HISS": 3.36}, {"member": "(-1/-2)", "note": "-1 is never the stable charge. HSE06's and r²SCAN's rest on an extended curve.", "HSE06": 1.51, "DD-r²SCAN": 1.59, "HISS": 1.68, "r²SCAN": 1.28}, {"member": "(-2/-3)", "HSE06": 0.97, "DD-r²SCAN": 1.01, "HISS": 1.05, "r²SCAN": 0.89}]}, {"quantity": "the classical barrier to capturing an electron, in eV, where the level is in the gap and the curves give one under 2.5", "methods_and_checks": ["DFT, in supercells of 120 to 224 sites, with the screened hybrid HSE06, r²SCAN with 1/ε∞ of exact exchange (DD-r²SCAN), the middle-range hybrid HISS and plain r²SCAN. Each has its own band edges and its own curves, along the line between the two charges' minima. A small v is a vacancy. These missed their lab check: half of 16 in HSE06 were 0.12 to 2.3 eV where the measured activation energy is under 0.09, so a high one doesn't show that the real capture is slow."], "members": [{"member": "(+2/+1)", "note": "Its own record has further notes. HSE06's, DD-r²SCAN's, HISS's and r²SCAN's rest on an extended curve."}, {"member": "(0/-1)", "note": "0 is never the stable charge. -1 is never the stable charge. Its own record has further notes. HSE06's, DD-r²SCAN's, HISS's and r²SCAN's rest on an extended curve.", "HSE06": 0.03, "DD-r²SCAN": 0.0, "HISS": 0.04, "r²SCAN": 0.01}, {"member": "(-1/-2)", "note": "-1 is never the stable charge."}, {"member": "(-2/-3)", "r²SCAN": 0.06}]}, {"quantity": "the classical barrier to capturing a hole, in eV, where the level is in the gap and the curves give one under 2.5", "methods_and_checks": ["DFT, in supercells of 120 to 224 sites, with the screened hybrid HSE06, r²SCAN with 1/ε∞ of exact exchange (DD-r²SCAN), the middle-range hybrid HISS and plain r²SCAN. Each has its own band edges and its own curves, along the line between the two charges' minima. A small v is a vacancy. These missed their lab check: half of 16 in HSE06 were 0.12 to 2.3 eV where the measured activation energy is under 0.09, so a high one doesn't show that the real capture is slow."], "members": [{"member": "(+2/+1)", "note": "Its own record has further notes. HSE06's and r²SCAN's rest on an extended curve.", "HSE06": 0.06, "DD-r²SCAN": 0.0, "HISS": 0.0}, {"member": "(0/-1)", "note": "0 is never the stable charge. -1 is never the stable charge. Its own record has further notes. r²SCAN's rests on an extended curve."}, {"member": "(-1/-2)", "note": "-1 is never the stable charge. HSE06's, DD-r²SCAN's, HISS's and r²SCAN's rest on an extended curve.", "HSE06": 0.0, "DD-r²SCAN": 0.05, "HISS": 0.04, "r²SCAN": 0.04}, {"member": "(-2/-3)", "note": "HSE06's is over 2.5."}]}]}